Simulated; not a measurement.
{"formula": "Sm2CoScO6", "space_group": "P2_1/c", "property": "point defect", "of": {"defect": "Sm vacancy"}, "method": {"name": "r²SCAN supercell at one k-point, searched from several starting structures in PBEsol, corrected for its size, and set against HSE06's band edges", "program": "VASP 6.6.1, with our DFT code for the band edges and the permittivity, and pydefect 0.10.1 for the correction", "known_error": "This sort of defect wasn't checked systematically, but donors' levels deeper than 0.1 eV were 0.4 eV from measured ones on average, and anion vacancies' 0.6 eV, and localised holes were up to 0.8 eV too deep; formation energies were 0.5 eV off for Schottky and Frenkel pairs, nearly all in halides, and a like calculation of neutral oxygen vacancies was 0.8 eV off."}, "notes": ["Charges from +1 to −3 were calculated, in a supercell of 80 atoms whose images lie 10.8 Å apart. There, at one mean-value k-point, away from Γ, VASP relaxed 51 defect structures with PBEsol, and then, with r²SCAN, the best at each charge that the defect held. A relaxation stops, often at its first step in the second functional, once it is predicted to gain under 4 meV more in the first or 8 meV in the second, and that gain is counted. One that runs out of steps may have up to 50 meV left. The size correction (after Kumagai and Oba) uses a static permittivity of 17.7 to 19.8 by axis.", "Aligned by the mean electrostatic potential, HSE06's valence-band top lies 1.56 eV below r²SCAN's, and its conduction-band bottom 0.74 eV above r²SCAN's, whose gap is 2.01 eV with the supercell's settings. The 4f electrons of Sm are held in the core, so any band edge, level or trapping that they would bring is left out. Unless it is said below, a deep level stays put while those edges move, so its depth changes by that edge's shift.", "The remaining notes are on the crystal's structure and ground state.", "Sm is calculated as trivalent, with its 4f electrons held in the core, so their moment and levels are left out. Its PAW file is pslibrary's, regenerated with an added f projector that was set by agreement with VASP.", "Sm's empty 4f level may really lie below the conduction band, and narrow the gap.", "The gap in r²SCAN is usually too narrow, unless a real 4f level lies inside it."], "caution": "Some of these results are doubtful; see the notes after them.", "values": {"host_band_gap_eV": 4.3, "stable_charges": null, "transition_levels": [{"charges": "0/-1", "above_valence_band_eV": null, "below_conduction_band_eV": null}, {"charges": "-1/-2", "above_valence_band_eV": null, "below_conduction_band_eV": null}, {"charges": "-2/-3", "above_valence_band_eV": null, "below_conduction_band_eV": null}], "formation_energy_with_fermi_level_at_valence_band_top_eV": {"+1": 6.42, "0": null, "-1": null, "-2": null, "-3": 8.52}, "formation_energy_with_fermi_level_in_mid_gap_eV": 2.07, "growth_for_these_energies": {"favours_the_defect": "most", "chemical_potentials_from_elements_at_0_K_eV": {"Sm": -7.83}, "in_equilibrium_with": ["the phases into which the crystal would decompose, in its place", "O₂ gas at 1000 K and 1 bar", "solid SmScO₃ from the Materials Project", "solid Sc₂O₃ from the Materials Project"]}, "opposite_growth": {"chemical_potentials_from_elements_at_0_K_eV": {"Sm": -6.15}, "in_equilibrium_with": ["the phases into which the crystal would decompose, in its place", "solid SmCoO₃ from the Materials Project", "solid Co₃O₄ from the Materials Project", "solid Sm₂O₃ from the Materials Project"], "adds_to_formation_energy_eV": 1.68}, "unpaired_electrons_outside_4f_shells": {"-1": 0, "-2": 1, "-3": 0}}, "structure": {"cell": {"a": 5.378, "b": 5.567, "c": 9.348, "beta": 124.58}, "sites": [["Sm", "4e", 0.2346, 0.0569, 0.7495], ["Co", "2a", 0, 0, 0], ["Sc", "2d", 0.5, 0, 0.5], ["O", "4e", 0.143, 0.2135, 0.4504], ["O", "4e", 0.2396, 0.6965, 0.4523], ["O", "4e", 0.3322, 0.0264, 0.2398]], "relaxed_in": "r²SCAN", "starting_structure": "a calculated one from the Alexandria database"}, "ground_state": {"method": "r²SCAN", "program": "our DFT code", "energy_above_hull_meV_per_atom": 9, "magnetic_order_without_4f_moments": "none"}, "notes_on_the_results": {"notes": ["The level (0/−1) isn't settled: at a charge of 0, its hole might trap itself in so polar a crystal, and no distortion that would trap it was calculated. The level (−1/−2) isn't settled, since if the localised hole comes out too deep, it comes out too near the valence band. The crossing (−1/−3) doesn't depend on that, and lies 0.80 eV above the valence-band top. At the level (−2/−3) the hole is localised on a single Co (one with 6 O neighbours). Its energy is taken from the orbital that it empties, in the distorted cell with that orbital filled, since r²SCAN would spread it out, and moves with the valence-band top from r²SCAN to HSE06. It isn't clear whether one of its orbitals shifts with a band edge from r²SCAN to HSE06, which leaves its level (−2/−3) unsettled.", "At a charge of −3, its 8 nearest O (at first 2.32 to 2.72 Å away) move about 0.2 Å outwards. At a charge of −1, one O atom nearby moves 1.0 Å, and then has 1 O at 1.54 Å, while one other O atom moves 0.6 Å. At a charge of +1, one O atom nearby moves 1.0 Å, and then has 1 O at 1.53 Å, while 3 other O atoms move 0.6 to 0.7 Å, and 4 atoms have between them formed 2 O–O bonds of 1.49 to 1.53 Å. At a charge of −2 the defect has the localised hole. 71% of its orbital is on one Co, with 15% on one O nearby. The Co's 6 bonds to O, of 1.90 to 1.94 Å, shorten by between 0.01 and 0.10 Å.", "These energies put the crystal 9 meV per atom above its competing phases of other formulas, which is within the functional's error, so it is taken as level with them, which narrows the chemical potentials' range or fixes them.", "At a charge of −2 the defect can capture an electron from the conduction-band bottom, which frees 3.20 eV. Its luminescence isn't settled, since its level (−2/−3) turns on whether one of its orbitals moves with a band edge, which is in doubt, so these numbers are only for information. The atoms then move, by 1.7 amu^½ Å in mass-weighted distance, and give 0.69 eV to phonons, so the emission peaks at 2.52 eV. Of that relaxation, 0.29 eV is the correction for the cell's size, mostly for the ions' polarisation beyond it. The motion and its forces are only those within the cell. By the forces that set off that motion, the phonons' mean energy is 76 meV, and so the Huang–Rhys factor is 9.0. That makes the band 0.54 eV wide at half its height in the cold, and 0.57 eV at 300 K. The two states' parabolas cross 2.3 eV up, which is the classical barrier to capture without light. Any error in HSE06's gap passes into these energies.", "At a charge of +1 at least one starting structure didn't settle, or rearranged the whole cell, and is left out. At a charge of −1 or above, the vacancy's holes can bond the anions around it in many ways. So further starting structures brought those anions together, or moved one towards the empty site. The most promising new structures, if any, were also relaxed in r²SCAN, and count where it finds them clearly lower. A still lower one isn't ruled out.", "These further numbers aren't settled. A state at a charge of 0 isn't counted, since this method can't put a further, loosely held hole on the same footing as the trapped first one. If it is counted, then by r²SCAN's own states, at +1, 0, −1, −2 and −3, without the trapped one, (0/−3) lies 1.16 eV above the valence-band top, and the metastable (0/−1) lies 1.88 eV above the valence-band top.", "With the Fermi level at the valence-band top, Sc on Sm's site and a distant vacancy of Sc together cost 1.6 eV less, so there this vacancy may turn into such a pair. By this method a hole also traps itself in the perfect crystal, by 0.42 eV, so no more than the rest of its depth binds it to the defect. Whether a charge more positive than 0 is stable isn't known, since that turns on an energy that this method can't give.", "These numbers aren't settled, and are only for information. The charges that came out stable are +1, −1, −2 and −3. With the Fermi level at the valence-band top, the formation energy came out at 6.78 eV or less at a charge of 0, 6.91 eV at −1 and 7.42 eV at −2. A bound isn't a run's energy, but that of the next charge with a weakly bound carrier added. Counted from the valence-band top, the runs put the level (+1/−1) at 0.25 eV, the level (−1/−2) at 0.51 eV and the level (−2/−3) at 1.10 eV.", "O₂ is taken as no richer than at 1000 K and 1 bar, and all else is at 0 K. With the Fermi level less than 1.46 eV below the conduction-band bottom its energy is below zero, so it would form until it had pushed the Fermi level back.", "The size correction reaches 1.5 eV, so the energy at a charge of −3 is less sure. Only the nearest neighbours are listed, so longer bonds may be left out. The host's Co may turn high-spin beside a defect, which wasn't sought, so lower states may have been missed. HSE06 may make the gap of a non-magnetic compound of Co far too wide, as it does pyrite's by over 1 eV, so levels may lie nearer one edge or both than is given. The edges' error also passes into the formation energies of charged states, and of those with a shallow or localised carrier."]}, "run_times": {"this_property": ["Our DFT code, r²SCAN single point (20 atoms, 36 k-points): 12 s on 4 vCPUs (Intel Xeon).", "Our DFT code, HSE06 single point with band energies (20 atoms, 54 k-points, bands at 3 k-points): 1.9 min on 16 vCPUs (AMD EPYC).", "Our DFT code, r²SCAN single point with band energies (20 atoms, 90 k-points, bands at 4 k-points): 24 s on 4 vCPUs (Intel Xeon).", "Our DFT code, r²SCAN DFPT Γ-point phonons, permittivity and Born charges with their ground state (20 atoms, 72 k-points, 288-point k-mesh for the field's response in a reduced basis): 17 min on 16 vCPUs (Intel Xeon).", "pydefect, finite-size charge corrections, 59 runs: 2 to 4 s each on 4 vCPUs, summing to 2.5 min.", "Its runs, timed or not, include those on the perfect crystal, and any on an element, but not those behind its hull of competing phases."]}}